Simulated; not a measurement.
{"formula": "AcScWO6", "space_group": "P-31c", "property": "effective masses", "method": {"name": "r²SCAN without spin–orbit coupling or phonons, as the bare bands' conductivity masses, averaged over each edge's carriers at 300 K", "program": "The DFT code and BoltzTraP2 26.3.1", "known_error": "In our tests against HSE06 with spin–orbit coupling, r²SCAN's mean masses were 8% off for the electrons of 12 semiconductors and 13% off for the holes of nine, which were mostly too light."}, "notes": ["A carrier's mass is the harmonic mean over directions.", "The distance to the next band is the least at one k-point, among the states within 0.1 eV of the edge.", "Spin–orbit coupling on its heavy atoms can change the masses markedly.", "The remaining notes are on the crystal's structure and ground state.", "In a wide-gap oxide of Ti, V, Nb, Ta, Mo or W, the gap in r²SCAN is typically 0 to 15% below the measured edge of absorption, by our tests.", "With spin–orbit coupling a gap in r²SCAN is usually too narrow, so it needn't be nearer the real one than the gap without."], "values": {"electron_mass_mₑ": 2.8, "electron_masses_by_direction_mₑ": {"in the ab plane": 3.1, "along c": 2.3}, "electron_density_of_states_mass_mₑ": 2.6, "effective_density_of_conduction_states_at_300_K_per_cm3": 1.1e+20, "conduction_bottom_at": "Γ", "distance_to_the_next_conduction_band_eV": 0.12, "hole_mass_mₑ": 1.5, "hole_masses_by_direction_mₑ": {"in the ab plane": 1.4, "along c": 1.7}, "hole_density_of_states_mass_mₑ": 1.6, "effective_density_of_valence_states_at_300_K_per_cm3": 4.9e+19, "valence_top_at": "Γ", "distance_to_the_next_valence_band_eV": 0.17}, "structure": {"cell": {"a": 5.343, "c": 10.571}, "sites": [["Sc", "2c", "1/3", "2/3", 0.25], ["Ac", "2b", 0, 0, 0], ["W", "2d", "2/3", "1/3", 0.25], ["O", "12i", 0.0234, 0.3877, 0.6464]], "relaxed_in": "r²SCAN", "starting_structure": "a calculated one from the Alexandria database"}, "ground_state": {"method": "r²SCAN", "program": "dft", "energy_above_hull_meV_per_atom": 34, "magnetic_order": "none"}, "run_times": {"this_property": ["r²SCAN single point with band energies, 2 runs (18 atoms, 48 k-points): 22 s (bands at 12 k-points) and 30 s (bands at 35 k-points) on 4 vCPUs (Intel Xeon).", "r²SCAN single point with band energies, 4 runs (18 atoms, 48 k-points): from 12 s (bands at 132 k-points) to 24 s (bands at 320 k-points) on 16 vCPUs (AMD EPYC), summing to 68 s.", "BoltzTraP2, band interpolation and Boltzmann transport (18 atoms, 12 bands, 347 irreducible k-points): 23 s on 4 vCPUs (AMD EPYC).", "Together these used 23 vCPU-minutes."]}}